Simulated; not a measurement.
{"formula": "Sn7GeO16", "space_group": "Immm", "property": "core-level shift in X-ray photoemission", "of": {"line": "Ge 3d", "reference": "germanium, in space group 227"}, "method": {"name": "r²SCAN without spin–orbit coupling, with a core electron taken out of one atom in a supercell of 96 atoms, and the valence electrons relaxed (ΔSCF). Our own script subtracts the reference crystal's result", "program": "VASP 6.6.1, with our DFT code and pydefect 0.10.1 for a charged supercell's images", "known_error": "In our tests on 16 lines of oxides with a gap, 11 shifts were 0.4 to 1.5 eV above the measured ones, by 1.1 on average, and the others, which were Ti's and those of the narrow-gap Bi₂O₂Se, were up to 0.8 below them."}, "notes": ["The hole leaves the supercell charged. The screening part includes a correction of +0.46 eV for its periodic images, with the electrons' permittivity of 4.0 to 4.4 that our DFT code gives in r²SCAN.", "Where Ge is bonded to oxygen or fluorine, as here, its line is less sure than usual. In our tests on oxides, a second code's shifts differed from VASP's by 0.3 to 0.5 eV.", "Counted from the valence band's top, as the known error's measurements of such crystals are too, a shift tells as much of that top as of the atom's charge. Counted from the Fermi level, as most spectra are, the line would lie higher by up to that top's real distance from the conduction band. The top is r²SCAN's, whose error differs between kinds of state, so a small shift between two crystals with unlike tops may be the functional's.", "The reference is counted from its valence band's top, so the shift is higher than it would be from its Fermi level, by up to its gap. The reference's hole is corrected for its periodic images, and that is subtracted with it.", "A positive shift is a higher binding energy than the reference's. The initial-state part is from the level's depth in the ground state, and the screening part is positive where the hole is screened less well than in the reference. Satellites, vibrations and surfaces are left out.", "The level's depth is from the crystal's own cell, and the screening part from two runs of the supercell with the same settings, with the hole and without. There the hole's atom is a species of its own, and the others may have softer PAW files.", "The reference was calculated at its measured structure.", "The remaining notes are on the crystal's structure and ground state.", "The gap of an oxide of Zn, Cd, In or tetravalent Sn in r²SCAN is often half the real one."], "values": {"binding_energy_from_the_valence_band_top_eV": 29.42, "binding_energy_shift_eV": 0.06, "initial_state_part_eV": -0.85, "screening_part_eV": 0.91, "counted_from": "the valence band's top", "reference_counted_from": "the valence band's top"}, "structure": {"cell": {"a": 6.671, "b": 6.682, "c": 12.634}, "sites": [["Sn", "2a", 0, 0, 0], ["Sn", "4i", 0, 0, 0.2544], ["Sn", "4j", 0.5, 0, 0.1233], ["Sn", "4j", 0.5, 0, 0.3765], ["Ge", "2c", 0.5, 0.5, 0], ["O", "4e", 0.3035, 0, 0], ["O", "4f", 0.2051, 0.5, 0], ["O", "8l", 0, 0.1872, 0.3849], ["O", "8l", 0, 0.1944, 0.1268], ["O", "8m", 0.3064, 0, 0.2491]], "relaxed_in": "r²SCAN", "starting_structure": "an ordered model of a disordered alloy, made by putting other elements into a structure from the Materials Project or the Crystallography Open Database and relaxing it with the learned potential PET-OMat"}, "ground_state": {"method": "r²SCAN", "program": "our DFT code", "energy_above_hull_meV_per_atom": 20, "magnetic_order": "none"}, "run_times": {"this_property": ["Our DFT code, r²SCAN DFPT permittivity and Born charges with their ground state (24 atoms, 72 k-points, further k-points of its own for the field's response): 77 s on 16 vCPUs (AMD EPYC).", "Our DFT code, r²SCAN DFPT permittivity and Born charges with their ground state (2 atoms, 9×9×9 k-mesh, further k-points of its own for the field's response): 6 s on 4 vCPUs (AMD EPYC).", "pydefect, image-charge correction, 2 runs: 2 to 3 s each on 4 vCPUs.", "Its runs, timed or not, include those on its reference."]}}